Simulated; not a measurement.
{"formula": "Y2SiO5", "space_group": "C2/c", "property": "point defect", "of": {"defect": "interstitial Y"}, "method": {"name": "HSE06 supercell at one k-point, with the atoms relaxed from where r²SCAN left them after a search in PBEsol, and corrected for its size, with r²SCAN's changes of energy in a larger supercell of 192 atoms", "program": "VASP 6.6.1, with our DFT code for the band gap and the permittivities, and pydefect 0.10.1 for the correction", "known_error": "This sort of defect wasn't checked systematically, but donors' levels deeper than 0.1 eV were 0.3 eV from measured ones on average, and anion vacancies' 0.5 eV; those tests had no larger supercell and no relaxation in the hybrid."}, "notes": ["Charges from +3 to +1 were calculated, in a supercell of 96 atoms whose images lie 10.4 Å apart. There, at one mean-value k-point, away from Γ, VASP relaxed 32 defect structures with PBEsol, and then, with r²SCAN, the best at each charge that the defect held. A relaxation stops, often at its first step in the second functional, once it is predicted to gain under 4 meV more in the first or 8 meV in the second, and that gain is counted. One that runs out of steps may have up to 50 meV left. The size correction (after Kumagai and Oba) uses a static permittivity of 10.0 to 12.0 by axis.", "Each charge's spin was chosen in PBEsol, at a k-point that splits degenerate levels, so a higher one may be the true one. Only its likeliest places were calculated, so a lower one may have been missed. Only the nearest neighbours are listed, so longer bonds may be left out.", "The remaining notes are on the crystal's structure and ground state.", "The gap in r²SCAN is typically 20 to 30% too narrow, by our tests."], "caution": "Some of these results are doubtful; see the notes after them.", "structure": {"cell": {"a": 14.431, "b": 6.739, "c": 10.426, "beta": 122.2}, "sites": [["Y", "8f", 0.0367, 0.2446, 0.4653], ["Y", "8f", 0.1416, 0.1234, 0.8352], ["Si", "8f", 0.1814, 0.4094, 0.3075], ["O", "8f", 0.0178, 0.0954, 0.8974], ["O", "8f", 0.0898, 0.4978, 0.1415], ["O", "8f", 0.1191, 0.2133, 0.3206], ["O", "8f", 0.2036, 0.1466, 0.6751], ["O", "8f", 0.2005, 0.4319, 0.9371]], "relaxed_in": "r²SCAN", "starting_structure": "a measured one from the Crystallography Open Database"}, "values": {"host_band_gap_eV": 6.5, "stable_charges": [3, 2, 1, 0], "further_charges_may_be_stable": true, "transition_levels": [{"charges": "+3/+2", "above_valence_band_eV": 5.12, "below_conduction_band_eV": 1.38}, {"charges": "+2/+1", "above_valence_band_eV": 5.22, "below_conduction_band_eV": 1.28}, {"charges": "+1/0", "above_valence_band_eV": null, "below_conduction_band_eV": null}], "capture_of_a_carrier": {"charge_before": 2, "captures": "hole", "zero_phonon_line_eV": 5.12, "relaxation_energy_eV": 1.8, "mean_phonon_energy_meV": null, "huang_rhys_factor": null, "classical_barrier_to_nonradiative_capture_eV": null, "emission_peak_if_radiative_eV": 3.32, "emission_width_at_300_K_eV": 0.81}}, "ground_state": {"method": "r²SCAN", "program": "our DFT code", "energy_above_hull_meV_per_atom": 0, "magnetic_order": "none"}, "notes_on_the_results": {"notes": ["VASP then relaxed the perfect cell and three of the defect's structures in HSE06, on the same lattice. The perfect cell's atoms moved by up to 0.06 Å, which gained 0.08 eV, and the defect's structures were given the same moves beforehand. The valence-band top is the perfect cell's highest level, moved by r²SCAN's step from its k-point to the true top. The gap of 6.50 eV is HSE06's by our DFT code on r²SCAN's structure, less the 0.01 eV by which relaxing narrowed it at the cell's k-point.", "With r²SCAN, VASP also relaxed the states that are stable or nearly so in a larger supercell, of 192 atoms whose images lie 13.5 Å apart, and corrected them likewise. That changed their energies by −0.08 eV at +3, +0.06 eV at +2 and +0.06 eV at +1. HSE06 wasn't run in that cell, and its energies at those charges are given the same changes. A still larger cell might move a level by up to as much again, either way.", "As the Fermi level rises through the gap, the defect's charge goes from +3 to +2, then +1, then 0. (+3/+2) lies 5.12 eV above the valence-band top and 1.38 eV below the conduction-band bottom. (+2/+1) lies 5.22 eV above the valence-band top and 1.28 eV below the conduction-band bottom. (+1/0) isn't settled: at a charge of 0, its electron might trap itself in so polar a crystal, and no distortion that would trap it was calculated. It isn't known whether the defect can turn negative.", "Counting from the valence-band top, the study from r²SCAN's energies, in HSE06's gap of 6.51 eV on r²SCAN's structure, has (+3/+2) at 4.83 eV; (+2/+1) at 5.17 eV; (+1/0) not settled.", "At a charge of +3, it has 6 O at 2.10 to 2.41 Å, and 2 Y atoms have moved 1.1 Å away from it. At a charge of +2, with one unpaired electron and 79% of the atoms' spin on two Y, it has 7 O at 2.22 to 2.69 Å and 1 Si at 2.61 Å. At a charge of +1, it has 7 O at 2.28 to 2.68 Å and 1 Si at 2.58 Å.", "The defect's own relaxation in HSE06 gained 0.09 eV at +3, 0.03 eV at +2 and 0.03 eV at +1.", "At a charge of +2 the defect can capture a hole from the valence-band top, which frees 5.12 eV. The atoms then rearrange, by 50.6 amu^½ Å in mass-weighted distance, and give 1.80 eV to phonons, so the emission peaks at 3.32 eV. Of that relaxation, 0.49 eV is the correction for the cell's size, mostly for the ions' polarisation beyond it. The motion and its forces are only those within the cell. An atom moves by 1.5 Å or more, so that distance is too long if a like site lies nearer. By the forces that set off that motion, the phonons' mean energy is 49 meV, and so the Huang–Rhys factor is 37. That makes the band 0.70 eV wide at half its height in the cold, and 0.81 eV at 300 K. The two states' parabolas cross 1.5 eV up, which is the classical barrier to capture without light. Any error in HSE06's gap passes into these energies. One pair of parabolas doesn't describe so long a move, so the phonons' energy, the Huang–Rhys factor and the barrier can't be trusted. In our one test, HSE06 put the emission of C in GaN 0.6 eV too low.", "The charge +2 is stable by only 0.05 eV, which is within this method's error, so it may not be stable at all. HSE06 often makes so wide a gap too narrow, by a few tenths of an eV or, in the widest, by over 2 eV, so levels may lie further from one edge or both than is given, and one just inside the true gap may be missed."]}, "run_times": {"this_property": ["Our DFT code, r²SCAN single point (32 atoms, 30 k-points): 17 s on 4 vCPUs (Intel Xeon 6975P-C).", "Our DFT code, HSE06 single point with band energies (32 atoms, 16 k-points, bands at 4 k-points): 2.1 min on 16 vCPUs (AMD EPYC).", "Our DFT code, r²SCAN single point with band energies (32 atoms, 60 k-points, bands at 4 k-points): 10 s on 16 vCPUs (AMD EPYC).", "Our DFT code, r²SCAN DFPT Γ-point phonons, permittivity and Born charges with their ground state (32 atoms, 30 k-points, further k-points of its own for the field's response): 86 s on 16 vCPUs (AMD EPYC).", "pydefect, finite-size charge corrections, 44 runs: 1 to 3 s each on 4 vCPUs, summing to 90 s.", "Its runs, timed or not, include those on the perfect crystal, and the semilocal search for the defect's structures."]}}